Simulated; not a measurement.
{"formula": "C16H13NO", "space_group": "P-1", "property": "orbital make-up of the electronic states", "method": {"name": "r²SCAN+rVV10, with Löwdin's projections of the states", "program": "our DFT code", "known_error": "In our tests on 61 crystals, our DFT code and VASP agreed within 0.05 eV on a centre and 1 point on a share nine times in ten, but another choice of orbitals often changes a share by 10 to 60% of itself, and typically moves a centre by 0.1 eV, or by 0.3 for an early metal's d and 0.7 for a metal's p."}, "notes": ["Our DFT code projects the states on free atoms' orbitals, made orthogonal by Löwdin's method, and our own script averages over energy, so counts and shares are approximate.", "A shell's centre is the mean energy of the middle 80% of its filled states, over all its element's atoms, and its marks are the means around their 10% and 90% points. Its count includes its share of the bonds, so a formally empty shell has one too.", "Energies are from the valence-band top, and states are counted down to −12 eV. A shell may have gaps between its marks, so its centre is a mean and needn't be a level. Weight in a distant band can pull a mark far out, and the centre too.", "The shares of the highest filled and the lowest empty state are means over any states that are degenerate with them. Those within 0.3 eV can differ, since a flatter band nearby can outweigh that state.", "The rest of the states lies in shells that aren't named, such as most elements' outer s, or in no orbital, as between the atoms."], "caution": "Some of these results are doubtful; see the notes after them.", "structure": {"cell": {"a": 7.853, "b": 9.198, "c": 9.512, "alpha": 60.85, "beta": 79.52, "gamma": 69.4}, "sites": [["C", "2i", -0.0028, 0.2652, 0.4426], ["C", "2i", 0.0389, 0.7873, 0.6611], ["C", "2i", 0.0452, 0.2525, 0.1894], ["C", "2i", 0.0969, 0.7754, 0.3973], ["C", "2i", 0.1208, 0.3603, 0.3908], ["C", "2i", 0.1724, 0.3444, 0.1384], ["C", "2i", 0.206, 0.4002, 0.2416], ["C", "2i", 0.2416, 0.0207, 0.9923], ["C", "2i", 0.2649, 0.3912, 0.9845], ["C", "2i", 0.2672, 0.8842, 0.9567], ["C", "2i", 0.2967, 0.1653, 0.8817], ["C", "2i", 0.305, 0.3219, 0.8806], ["C", "2i", 0.3504, 0.8882, 0.813], ["C", "2i", 0.3805, 0.1658, 0.7369], ["C", "2i", 0.3973, 0.412, 0.7259], ["C", "2i", 0.4096, 0.03, 0.7014], ["H", "2i", 0.0002, 0.1699, 0.6983], ["H", "2i", 0.0067, 0.2183, 0.1085], ["H", "2i", 0.1373, 0.858, 0.6244], ["H", "2i", 0.1699, 0.868, 0.3686], ["H", "2i", 0.1507, 0.4023, 0.4696], ["H", "2i", 0.1962, 0.6574, 0.3961], ["H", "2i", 0.1815, 0.0108, 0.1067], ["H", "2i", 0.2234, 0.7726, 0.0441], ["H", "2i", 0.3045, 0.4707, 0.206], ["H", "2i", 0.3167, 0.5011, 0.9441], ["H", "2i", 0.373, 0.7795, 0.7881], ["H", "2i", 0.479, 0.0338, 0.5909], ["H", "2i", 0.4889, 0.3533, 0.5311], ["O", "2i", 0.436, 0.5487, 0.6756], ["N", "2i", 0.4331, 0.3156, 0.6454]], "relaxed_in": "r²SCAN+rVV10", "starting_structure": "a measured one from the Crystallography Open Database"}, "values": {"filled_shells": {"C 2p": {"electrons_per_atom": 2.8, "centre_eV": -5.06, "lower_mark_eV": -9.5, "upper_mark_eV": -1.3}, "H 1s": {"electrons_per_atom": 0.7, "centre_eV": -6.01, "lower_mark_eV": -10.1, "upper_mark_eV": -3.4}, "O 2p": {"electrons_per_atom": 4.7, "centre_eV": -3.85, "lower_mark_eV": -7.3, "upper_mark_eV": -1.2}, "N 2p": {"electrons_per_atom": 3.6, "centre_eV": -6.16, "lower_mark_eV": -10.6, "upper_mark_eV": -1.1}}, "shares_within_0.3_eV_of_the_valence_band_top_percent": {"C 2p": 80, "O 2p": 12, "N 2p": 7, "H 1s": 1, "the rest": 1}, "shares_within_0.3_eV_of_the_conduction_band_bottom_percent": {"C 2p": 87, "O 2p": 7, "N 2p": 2, "H 1s": 1, "the rest": 3}, "shares_of_the_highest_filled_state_percent": {"C 2p": 78, "O 2p": 14, "N 2p": 6, "the rest": 1}, "shares_of_the_lowest_empty_state_percent": {"C 2p": 87, "O 2p": 7, "H 1s": 1, "N 2p": 1, "the rest": 3}}, "ground_state": {"method": "r²SCAN+rVV10", "program": "our DFT code", "energy_above_hull_meV_per_atom": 160, "magnetic_order": "none"}, "notes_on_the_results": {"notes": ["What a shell has below the lowest energy that is counted, as in the 2s bands of N, O and F, is left out, so its count can be short. That limit may run through a band here, so the marks and centres of H 1s and N 2p may depend on it.", "The remaining notes are on the crystal's structure and ground state.", "Its volume ends 6% smaller than in the measured structure from which it began. The calculation leaves out thermal and zero-point expansion.", "In our tests on crystals of molecules, so narrow a gap in r²SCAN+rVV10 was typically 25 to 40% narrower than HSE06's, which may itself be too narrow."]}, "run_times": {"this_property": ["Our DFT code, r²SCAN+rVV10 single point with density of states (62 atoms, 48 k-points, 448-point k-mesh for the density of states): 2.3 min on 16 vCPUs (AMD EPYC)."]}}